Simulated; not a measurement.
{"formula": "BaGeO3", "space_group": "C2/c", "property": "doping limits", "method": {"name": "r²SCAN supercells of the charged native defects, at one k-point, corrected for their size, and set against HSE06's band edges", "program": "VASP 6.6.1, with our DFT code for the band edges and the permittivity, and pydefect 0.10.1 for the correction", "known_error": "Where two crystals' limits differed by 0.75 eV or more, the one with the lower value had reached the higher measured carrier density in 26 of 26 p-type pairs, mostly against three oxides, and 36 of 47 n-type ones, and in wide gaps the limits can be too hopeful by 0.7 eV or more."}, "notes": ["The limits are from vacancies of Ba, Ge and O; the vacancy of a whole Ge₃O₉ ion; interstitial Ba, Ge and O; the antisites O on Ba, O on Ge, Ba on O, Ge on O and Ge on Ba. Of the sites of O, only three were calculated. Net charges are in brackets, with any spin. With its electrons paired, each is taken at its usual charges, or, if it has none, at growing charges of both signs, up to one that is too great for it, and beyond 4 only as far as its ions' full charges lead. Unpaired electrons are tried where one of those states has a level for them. A listed state needn't be the defect's stable one anywhere in the gap, and at a high charge may include carriers that the host traps beside it. No molecular ion was calculated as an interstitial. The supercell has 90 atoms, and its images lie 11.7 Å apart. There, at one mean-value k-point, away from Γ, VASP relaxed 119 defect structures with PBEsol, and then, with r²SCAN, each defect's best at each charge that it held. A relaxation stops, often at its first step in the second functional, once it is predicted to gain under 4 meV more in the first or 8 meV in the second, and that gain is counted. One that runs out of steps may have up to 50 meV left. The size correction (after Kumagai and Oba) uses a static permittivity of 7.2 to 8.8 by axis.", "A limit is the Fermi level at which the first of these native defects costs nothing, and says nothing of whether a dopant dissolves or is shallow.", "The remaining notes are on the crystal's structure and ground state.", "The gap in r²SCAN is typically 20 to 30% too narrow, by our tests."], "caution": "Some of these results are doubtful; see the notes after them.", "values": {"host_band_gap_eV": 5.42, "p_type_limit_above_valence_band_eV": 1.35, "n_type_limit_below_conduction_band_eV": 0.64, "growth_for_these_limits": "the best for each doping", "are_only_lower_bounds": true}, "structure": {"cell": {"a": 13.221, "b": 7.651, "c": 11.681, "beta": 111.69}, "sites": [["Ba", "4c", 0.25, 0.25, 0], ["Ba", "8f", 0.0869, 0.2404, 0.4993], ["Ge", "4e", 0, 0.8319, 0.25], ["Ge", "8f", 0.1243, 0.4577, 0.2468], ["O", "4e", 0, 0.3635, 0.25], ["O", "8f", 0.0479, 0.069, 0.8919], ["O", "8f", 0.1093, 0.3078, 0.7484], ["O", "8f", 0.1253, 0.409, 0.1037], ["O", "8f", 0.2212, 0.4085, 0.3885]], "relaxed_in": "r²SCAN", "starting_structure": "a calculated one from the Alexandria database"}, "ground_state": {"method": "r²SCAN", "program": "our DFT code", "energy_above_hull_meV_per_atom": 0, "magnetic_order": "none"}, "notes_on_the_results": {"notes": ["Aligned by the mean electrostatic potential, HSE06's valence-band top lies 0.79 eV below r²SCAN's, and its conduction-band bottom 0.38 eV above r²SCAN's, whose gap is 4.25 eV with the supercell's settings. The chemical potentials are bounded by the crystal's competing phases, calculated in our DFT code with r²SCAN at 0 K, and by O₂ at 1000 K and 1 bar, with free energies from CODATA and the NIST-JANAF tables. Any lower form of its own formula is ignored.", "p-type limit: 1.35 eV, counted from the valence-band top into the gap. With the Fermi level there, interstitial Ba (2+) costs nothing. This is in the growth that favours p-type doping most, with chemical potentials, counted from the elements at 0 K, of −5.79 eV for Ba, −3.42 eV for Ge and −1.10 eV for O, in equilibrium with O₂ gas at 1000 K and 1 bar and solid BaGe₄O₉ from the Materials Project.", "In that growth, with the Fermi level at the valence-band top, the formation energies, in the order in which the donors would pin it, are −2.70 eV for interstitial Ba (2+), −3.82 eV for interstitial Ge (4+), −3.81 eV for the Ge₃O₉ vacancy (6+), −1.24 eV for Ge on Ba (2+), −1.86 eV for interstitial Ge (3+, spin 1/2), −1.14 eV for interstitial Ge (2+), −1.35 eV for Ba on O (3+, spin 1/2), −1.78 eV for Ge on O (4+), −1.77 eV for Ba on O (4+), −2.08 eV for Ge on O (5+, spin 1/2), −0.81 eV for the O vacancy (2+), −2.01 eV for the Ge₃O₉ vacancy (5+, spin 1/2), −1.47 eV for Ge on O (6+), −0.23 eV for Ba on O (2+), −0.32 eV for Ge on O (3+, spin 1/2), 0.31 eV for the O vacancy (+, spin 1/2), 0.80 eV for Ge on O (2+), 1.47 eV for Ge on Ba (+, spin 1/2), 7.46 eV for O on Ba (2+), 5.10 eV for O on Ge (+, spin 1/2) and 6.25 eV for O on Ba (+, spin 1/2). Where a defect costs more at a greater charge, by these energies it never takes that charge with the Fermi level in the gap. Interstitial Ba (2+) has 9 O at 2.78 to 3.09 Å and 3 Ge at 3.05 Å.", "n-type limit: 0.64 eV, counted from the conduction-band bottom into the gap. With the Fermi level there, interstitial O (2−) costs nothing. This is in the growth that favours n-type doping most, with chemical potentials, counted from the elements at 0 K, of −3.52 eV for Ba, 0.00 eV for Ge and −3.00 eV for O, in equilibrium with elemental Ge and solid Ba₂GeO₄ from the Materials Project.", "In that growth, with the Fermi level at the conduction-band bottom, the formation energies, in the order in which the acceptors would pin it, are −1.28 eV for interstitial O (2−), −0.19 eV for the Ba vacancy (2−), 1.31 eV for Ge on O (4−), 1.36 eV for O on Ba (4−), 1.18 eV for Ge on O (3−, spin 1/2), 1.84 eV for the Ge vacancy (4−), 1.74 eV for Ge on O (2−), 2.90 eV for O on Ba (3−, spin 1/2), 4.37 eV for O on Ge (4−), 5.50 eV for O on Ge (3−, spin 1/2), 3.93 eV for O on Ba (2−), 2.08 eV for interstitial O (−, spin 1/2), 2.59 eV for Ge on O (−, spin 1/2), 6.30 eV for O on Ge (2−), 3.66 eV for the Ba vacancy (−, spin 1/2), 6.84 eV for O on Ba (−, spin 1/2) and 7.91 eV for O on Ge (−, spin 1/2). Where a defect costs more at a greater charge, by these energies it never takes that charge with the Fermi level in the gap. Interstitial O (2−) has 2 Ge at 1.83 to 1.86 Å, and 2 Ge atoms have moved 0.9 to 1.0 Å towards it.", "HSE06 often falls short in a gap this wide. DD-RSH-CAM, a hybrid whose exact exchange follows the crystal's screening in r²SCAN, puts the band edges 7.7 eV apart, by our DFT code and without spin–orbit coupling. In oxides that is often 0.5 eV or more too wide. With its edges in place of HSE06's, the same defects would give a p-type limit of 2.97 eV and an n-type limit of 1.35 eV. That can't be trusted across so large a difference, but the limits from HSE06 are probably too hopeful.", "O on Ba (4+), O on Ba (3+), O on Ge (2+) and Ge on Ba (3+) are left out, since each doesn't hold that charge here, and takes electrons from the valence band or from distant atoms. O on Ge (6−), O on Ge (5−), Ba on O (2−) and Ba on O (−) are left out, since each doesn't hold that charge here, and gives electrons to the conduction band or to distant atoms. The Ge vacancy (3−) is left out, since it gave no energy, so a limit may in truth lie deeper in the gap. Whether a defect holds a charge was tested only in PBEsol or r²SCAN, so a state that is left out might be held with the Fermi level between r²SCAN's band edge and HSE06's. One of the runs for each of O on Ba (2+) and O on Ba (4−) gave no usable energy, so a cheaper form may have been missed. A hole or an electron in a wide orbital that is made of a band's own states is taken to move with that band's edge from r²SCAN to HSE06. The formation energies above include that change, which is 1.57 eV for O on Ba (2+)."]}, "run_times": {"this_property": ["Our DFT code, r²SCAN single point (30 atoms, 18 k-points): 13 s on 4 vCPUs (AMD EPYC).", "Our DFT code, HSE06 single point with band energies (30 atoms, 15 k-points, bands at 1 k-point): 3.1 min on 16 vCPUs (AMD EPYC).", "Our DFT code, r²SCAN single point with band energies (30 atoms, 42 k-points, bands at 4 k-points): 9 s on 16 vCPUs (AMD EPYC).", "Our DFT code, r²SCAN DFPT Γ-point phonons, permittivity and Born charges with their ground state (30 atoms, 18 k-points, further k-points of its own for the field's response): 1.8 min on 16 vCPUs (AMD EPYC).", "pydefect, finite-size charge corrections, 154 runs: 2 to 4 s each on 4 vCPUs (AMD EPYC), summing to 6.9 min.", "Our DFT code, r²SCAN DFPT permittivity and Born charges with their ground state (30 atoms, 18 k-points, further k-points of its own for the field's response): 48 s on 16 vCPUs (AMD EPYC).", "Our DFT code, RPA@r²SCAN dielectric matrix at one q-point with its ground state (30 atoms, 1 k-point, 2,290 empty bands, 100 eV screening cutoff): 57 s on 16 vCPUs (AMD EPYC).", "Our DFT code, DD-RSH-CAM single point (30 atoms, 15 k-points): 5.1 min on 16 vCPUs (Intel Xeon).", "Our DFT code, DD-RSH-CAM's screened stand-in single point with band energies (30 atoms, 15 k-points, bands at 1 k-point): 11 min on 16 vCPUs (Intel Xeon).", "Its runs, timed or not, include those on the perfect crystal, and any on an element, but not those behind its hull of competing phases."]}}